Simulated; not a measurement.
{"series": "CNC(CH2)NC* → CH2CNC* + CN* on Ru(0001)", "what_changes": "the layer that covers the face", "about": "These values are gathered from the members' own records, and the series may have further members that aren't given here. A pair of members is compared in the methods that have both. The methods disagree on it if two put it in opposite orders, each by more than any stated margin, and it's otherwise too close to tell if one is within that margin. Signs are counted likewise. A percentage is null where the mean size is within the margin. Agreement between methods doesn't show that they're right.", "quantities": [{"quantity": "the top above the reactants, in eV", "methods_and_checks": ["Plane-wave PAW DFT. rev-vdW-DF2 made the structures and vibrations, from starts that learned potentials proposed, and r²SCAN+rVV10, optB88-vdW and RPBE are single points on those structures. optB88-vdW is close kin to rev-vdW-DF2, so their agreement shows little. RPBE has no dispersion, so it binds large fragments too weakly, to the slab and to each other. A star marks what is adsorbed. Energies are electronic, with no zero-point energy unless they say so. PET-MAD ran with D3 dispersion. A covered cell keeps its whole layer, and no barrier to getting through that is counted. Against 15 barriers of small molecules on Ru, Rh, Ir and NiAl, derived from measurements (three are those of functionals that match molecular beams, one of them RPBE), the mean absolute error was 0.41 eV (46% of the mean size) in rev-vdW-DF2, 0.50 (55%) in r²SCAN+rVV10, 0.35 (39%) in optB88-vdW and 0.16 (18%) in RPBE. On average rev-vdW-DF2 put the 7 from the gas 0.56 eV (77%) too low, the 5 splittings on the surface 0.29 eV (31%) too low and the 3 recombinations 0.28 eV (22%) too high. In rev-vdW-DF2, 29 differences between them of over 0.2 eV (0.87 on average) were 58% off, and 86% had the right sign. So rev-vdW-DF2 missed our pass mark (0.2 eV and 25%, with differences under 50% off and 85% right in sign). RPBE met it. Trends between faces are barely tested. No measured case had a halogen, a precursor or a large ligand, or was on Mo or a silicide. That check is of clean faces. Among spectators only two values were checked, water's binding among O on Ru and CO's barrier to burning among O on Rh (with 0.44 of a layer, against the measured 0.5), and the mean absolute error was 0.18 eV (20% of the mean size) in rev-vdW-DF2, 0.33 (37%) in r²SCAN+rVV10, 0.18 (21%) in optB88-vdW and 0.27 (30%) in RPBE. These are too few for a pass."], "members": [{"member": "none", "rev-vdW-DF2": 1.08, "r²SCAN+rVV10": 1.14, "optB88-vdW": 1.07, "RPBE": 1.06}, {"member": "CN*, 4 in the cell, or 3.9 a nm²", "note": "Its own record lists doubts. ", "rev-vdW-DF2": 1.13, "r²SCAN+rVV10": 1.2, "optB88-vdW": 1.13, "RPBE": 1.13}, {"member": "N*, 4 in the cell, or 3.9 a nm²", "note": "Its own record lists doubts. ", "rev-vdW-DF2": 1.1, "r²SCAN+rVV10": 1.17, "optB88-vdW": 1.09, "RPBE": 1.08}, {"member": "CH*, 8 in the cell, or 7.9 a nm²", "note": "Its own record lists doubts. ", "rev-vdW-DF2": 1.23, "r²SCAN+rVV10": 1.3, "optB88-vdW": 1.21, "RPBE": 1.22}, {"member": "O*, 10 in the cell, or 9.8 a nm²", "rev-vdW-DF2": 1.23, "r²SCAN+rVV10": 1.28, "optB88-vdW": 1.18, "RPBE": 1.16}], "agreement": {"margin": 0.05, "all methods but RPBE": {"on_each_member's_sign": {"agree": 5, "disagree": 0}, "on_each_pair's_order": {"agree": 5, "disagree": 0, "too_close_to_tell": 5}}, "all methods": {"on_each_member's_sign": {"agree": 5, "disagree": 0}, "on_each_pair's_order": {"agree": 5, "disagree": 0, "too_close_to_tell": 5}}, "r²SCAN+rVV10 against rev-vdW-DF2": {"on_each_member's_sign": {"agree": 5, "disagree": 0}, "on_each_pair's_order": {"agree": 6, "disagree": 0, "too_close_to_tell": 4}, "mean_difference": 0.064, "mean_absolute_difference_as_percent_of_the_mean_size": 5.5, "mean_absolute_difference_in_changes_between_members_as_percent_of_their_mean_size": 11.6}, "optB88-vdW against rev-vdW-DF2": {"on_each_member's_sign": {"agree": 5, "disagree": 0}, "on_each_pair's_order": {"agree": 5, "disagree": 0, "too_close_to_tell": 5}, "mean_difference": -0.018, "mean_absolute_difference_as_percent_of_the_mean_size": 1.6, "mean_absolute_difference_in_changes_between_members_as_percent_of_their_mean_size": 25.6}, "RPBE against rev-vdW-DF2": {"on_each_member's_sign": {"agree": 5, "disagree": 0}, "on_each_pair's_order": {"agree": 5, "disagree": 0, "too_close_to_tell": 5}, "mean_difference": -0.024, "mean_absolute_difference_as_percent_of_the_mean_size": 2.1, "mean_absolute_difference_in_changes_between_members_as_percent_of_their_mean_size": 34.9}}}]}